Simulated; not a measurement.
{"formula": "Gd3AlCrS7", "space_group": "P1", "property": "magnetic ground state among collinear orders", "method": {"name": "r²SCAN", "program": "dft", "known_error": "On insulators without a U in our tests, it told rightly whether a magnet has a net moment or is an antiferromagnet in 124 of 135, missed measured ordered moments by 0.4 μB on average, and gave an order to 9 of 22 that really have none. Its competing phases and elements may have used one too. Put on one zero, their energies agreed within 0.13 meV per atom in nine of ten, but about one magnetic run in fifty ended in another state."}, "notes": ["The moments are spins alone, and a site's is that within a sphere whose radius is about 0.4 of its atom's shortest bond.", "A label such as Gd3 counts that element's sites, in the structure's order.", "r²SCAN puts the magnetic metals Cr, Fe and Co too low in energy beside many of their compounds, so this crystal's energy above the hull may be too high."], "caution": "Some of these results are doubtful; see the notes after them.", "values": {"magnetic_order": "ferrimagnetic", "kind_of_order_is_decided_in_this_method": false, "net_moment_μB_per_formula_unit": 7.0, "magnetisation_T": 0.32, "site_moments_μB": {"Gd3": 6.98, "Gd4": 6.97, "Gd1": -6.97, "Gd5": 6.98, "Gd2": 6.97, "Gd6": -6.98, "Cr1": 3.21, "Cr2": -3.2, "S10": 0.03, "S8": -0.04, "S3": -0.05}, "list_of_orders": [{"order": "spins opposed in half of the Cr–Cr pairs at 3.07 Å, 2/3 of the Gd–Gd pairs at 4.27 Å, half at 5.53 Å and 1/3 at 5.57 Å", "energy_meV_per_magnetic_atom": -6.2}, {"order": "spins opposed in half of the Cr–Cr pairs at 3.07 Å, none of the Gd–Gd pairs at 4.27 Å, half at 5.53 Å and none at 5.57 Å", "energy_meV_per_magnetic_atom": -5.6}, {"order": "spins opposed in half of the Cr–Cr pairs at 3.07 Å, 2/3 of the Gd–Gd pairs at 4.27 Å, half at 5.53 Å and none at 5.57 Å", "energy_meV_per_magnetic_atom": -2.0}, {"order": "parallel spins", "energy_meV_per_magnetic_atom": 0}, {"order": "Cr opposed to Gd", "energy_meV_per_magnetic_atom": 0.4}, {"order": "spins opposed in all of the Cr–Cr pairs at 3.07 Å, 2/3 of the Gd–Gd pairs at 4.27 Å, 1/3 at 5.53 Å and 2/3 at 5.57 Å", "energy_meV_per_magnetic_atom": 7.4}, {"order": "the ground state's order (spins opposed in all of the Cr–Cr pairs at 3.07 Å, 2/3 of the Gd–Gd pairs at 4.27 Å, none at 5.53 Å and 2/3 at 5.57 Å)", "energy_meV_per_magnetic_atom": 7.9}]}, "structure": {"cell": {"a": 6.152, "b": 9.715, "c": 9.724, "alpha": 119.65, "beta": 90.39, "gamma": 90.67}, "sites": [["Gd", "1a", 0, 0, 0], ["Gd", "1a", 0.0016, 0.3937, 0.9198], ["Gd", "1a", 0.0043, 0.467, 0.3915], ["Gd", "1a", 0.4991, 0.8487, 0.6201], ["Gd", "1a", 0.5025, 0.7726, 0.1497], ["Gd", "1a", 0.5049, 0.2437, 0.5439], ["Al", "1a", 0.4249, 0.2885, 0.1029], ["Al", "1a", 0.9251, 0.9563, 0.4381], ["Cr", "1a", 0.3257, 0.6232, 0.7759], ["Cr", "1a", 0.8252, 0.6262, 0.774], ["S", "1a", 0.06, 0.7206, 0.012], ["S", "1a", 0.0844, 0.7536, 0.6733], ["S", "1a", 0.102, 0.3841, 0.6348], ["S", "1a", 0.2696, 0.1433, 0.8634], ["S", "1a", 0.2734, 0.1956, 0.2507], ["S", "1a", 0.2749, 0.5281, 0.197], ["S", "1a", 0.2873, 0.9531, 0.4358], ["S", "1a", 0.5611, 0.8621, 0.9115], ["S", "1a", 0.5828, 0.4864, 0.8681], ["S", "1a", 0.602, 0.5213, 0.5353], ["S", "1a", 0.7698, 0.7171, 0.3478], ["S", "1a", 0.7734, 0.0522, 0.2929], ["S", "1a", 0.7751, 0.1006, 0.6777], ["S", "1a", 0.7872, 0.2871, 0.1024]], "relaxed_in": "r²SCAN", "starting_structure": "a calculated one from the Open Quantum Materials Database"}, "ground_state": {"method": "r²SCAN", "program": "dft", "energy_above_hull_meV_per_atom": 4}, "notes_on_the_results": {"notes": ["By their coarse meshes of k-points, the list's energies can be several meV off.", "The crystal's relaxation began in space group P6_3 with 24 atoms in the primitive cell, and didn't keep that symmetry.", "The magnetic order is undecided, since the runs disagree on how the lowest states rank. One of them has a net moment of 4.0 μB per formula unit, and the values are for another. Cr spins are opposed in all of the Cr1–Cr2 pairs at 3.08 Å. Gd spins are opposed in all of the Gd1–Gd3 pairs at 4.24 Å and in all of the Gd4–Gd6 pairs at 4.25 Å.", "This is the lowest state found from 31 collinear starts. The list's distances and energies, per Gd or Cr atom, are from rougher runs with fewer k-points, on the structure relaxed from parallel spins. With the two compared states relaxed and with the full k-points, this state lies 14.8 meV per Gd or Cr atom below parallel spins. The order that is lowest in the list ends 0.9 meV per Gd or Cr atom above this one. The list leaves out further states, from −1.4 up. In the list, the states at 0 and +0.4 are metals.", "This order ends lower than in the list, after a relaxation that strains the crystal by up to 1.2% and shifts atoms by up to 0.14 Å.", "Without a U, the gap in r²SCAN of a compound with moments on an open d shell can be several times too narrow."]}}